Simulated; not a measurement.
{"formula": "CeMgTl", "space_group": "P-62m", "property": "magnetic moments under pressure", "method": {"name": "r²SCAN, from cells of slightly less and more volume with the shape and atoms relaxed, at 0 K", "program": "dft", "known_error": "In our tests of r²SCAN on three strongly magnetic metals, the net moment's fall with pressure was within 12% of the measured one in two of them, but three times too small in YFe₂, and in 29 crystals whose d ln m/d ln V was 1 or more, another meta-GGA found no magnetic order in half, and typically differed by a factor of two in the rest."}, "notes": ["The values leave out spin–orbit coupling.", "The remaining notes are on the crystal's structure and ground state.", "r²SCAN leaves the 4f electron of trivalent Ce at the Fermi level, which can make an insulator a metal. A partly filled 4f shell has several states in r²SCAN, and a calculation can end in one that is up to 0.1 eV per atom above the lowest.", "r²SCAN can give a metal moments that are too large, or that the real one lacks, and can choose the wrong order."], "values": {"log_moment_slope_with_log_volume": 0.15, "hydrostatic_bulk_modulus_GPa": 50.3}, "structure": {"cell": {"a": 7.777, "c": 4.794}, "sites": [["Ce", "3f", 0.4262, 0, 0], ["Mg", "3g", 0.7584, 0, 0.5], ["Tl", "1a", 0, 0, 0], ["Tl", "2d", "1/3", "2/3", 0.5]], "relaxed_in": "r²SCAN", "starting_structure": "a measured one from the Crystallography Open Database"}, "ground_state": {"method": "r²SCAN", "program": "dft", "energy_above_hull_meV_per_atom": 0, "magnetic_order": "antiferromagnetic"}, "notes_on_the_results": {"notes": ["With 2% less and more volume (steps of 0.02 in ln V), and the shape and atoms relaxed, in the same magnetic order, the pressure changes by +1.05 and −0.96 GPa, which is a bulk modulus of 50.3 GPa. Each 1% of volume changes a by 0.37% and c by 0.27%.", "The integral of the spin density's size, which is 0.42 μB per atom, changes by −0.27% when squeezed and by +0.33% when stretched, so d ln m/d ln V is 0.15.", "The remaining notes are on the crystal's structure and ground state.", "Spin–orbit coupling takes the ground state's density of states at the Fermi level from 0.06 to 0.09 per eV per atom."]}, "run_times": {"this_property": ["r²SCAN relaxation in a fixed cell, 5 runs (18 atoms, 294 k-points, spin-polarised): from 2.0 min (1 step) to 4.0 min (3 steps) on 16 vCPUs (AMD EPYC), summing to 14 min."]}}